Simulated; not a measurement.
{"what": "The passage of one Al atom through monolayer 1H-WS₂ with two neighbouring empty S columns.", "series": ["Metals through monolayer 1H-WS₂ with two neighbouring empty S columns (the metal changes)", "Al through openings in monolayer 1H-WS₂ (the opening changes)"], "method": "Plane-wave PAW DFT in our DFT code, with a smooth cutoff about 330 eV, Gaussian smearing of 0.01 eV, a dipole correction and a search for lower electronic states at each minimum and top. Structures, and every value that names no other method, are from r²SCAN+rVV10 on Γ alone, at its own lattice constant. The values of HSE06+rVV10, rev-vdW-DF2, RPBE are single points at those structures, and not their own minima or saddles. HSE06's rVV10 has our DFT code's own fitted damping. RPBE has no dispersion. Each value under energies includes the change that r²SCAN+rVV10 gave on a Γ-centred 3×3 k-mesh. The periodic cell is neutral, with one guest, and the sheet free-standing, with no substrate, metal film or field. Energies are static, with no zero-point or thermal terms, and with collinear spin and no spin–orbit coupling.", "search": "The learned potential PET-MAD-S 1.6 proposed the structures: it dropped the atom on up to ten spots of each face (or of one, where they're alike) and put it at 16 random places in the sheet, all within 3.0 Å of the defect's middle, and relaxed 14 ways through, of which 2 had their minima relaxed in DFT. The minima and tops given here were then relaxed in r²SCAN+rVV10, with every atom free and the cell fixed, the tops by a climbing elastic band. The atom was also dropped into the widest channel in r²SCAN+rVV10 itself. The path is the lowest over all those hops, which may be joined through copies by symmetry. Hops that looked far lower than the highest weren't climbed. No path was tried on which the atom stays behind in place of one of the sheet's, so a lower route may exist. The landings and the path were chosen on the coarser k-mesh. In choosing the deepest minimum, one more within 0.15 eV of the lowest was also compared on the finer one.", "lab_check": "The barriers are unchecked, as we found no measured one for a metal's passage through a known opening. Against related measurements, mostly on supported sheets or bulk crystals, r²SCAN+rVV10 missed two of our marks. Taking a top under the free atom's energy plus 0.3 eV as passable, it gave 4 of 5 reported outcomes (3 of them inferred with DFT's help), but not the only one that was blocked, Au at bilayer silica. For K on graphene it gave a binding 46% (0.46 eV) stronger, and a height just over 7% lower, than those on graphite, against marks of 25% and 7%. It met our marks on 6 bond lengths in graphene's holes (1.2% off on average; 4 are EXAFS fits of N-doped carbon powders) and on adatoms' sites and magnetism (5 of 6 right, but not Co's site).", "known_errors": "The search can miss a lower path or minimum. A second one, with other random starts and twice the effort, moved 5 of 58 random cases' barriers by over 0.1 eV: one down by 0.4 eV (53%), and four up by 8 to 14%. Another learned potential led DFT to a barrier over 0.1 eV lower in 2 of 27 (by 4 to 5%), and to such a deeper minimum in 1 of 28 (by 7% of its binding). Cells about twice as large moved 10 barriers by 0.05 eV on average (1.5% of their mean, but 45% of the smallest), and their binding energies by up to 7%, though the cases that depend most on the k-mesh weren't among them. In 4 cases VASP, on the same structures, differed by up to 0.02 eV in the barrier (at most 8%) and up to 0.13 eV in the binding energy (29% of that one).", "definitions": "A minimum counts if the guest has pulled none of the sheet's atoms from its place and lies within 3.8 Å of the defect's axis, or else only where no other was found. A landing is the lowest such one that an atom dropped from that side relaxed into, which can lie within the sheet, or at which the proposed paths stopped at over 2.1 Å from the middle on that side, if the way from there has the same top. A barrier is the path's top over that landing, so it leaves out the energy to get away again afterwards. The binding energy is the free atom's and the empty sheet's, less that of the deepest minimum that counts, which needn't lie on the path. A height is over the sheet's middle plane, as that lies about the atom. The solid metal is fcc Al.", "empty_sheet": {"cell": "W27S50", "unstrained_lattice_constant_A": 3.17, "faces_are_alike": true, "widest_straight_channel_radius_to_the_nuclei_A": 1.65, "cell_moment_muB": {"r²SCAN+rVV10": 0.0, "HSE06+rVV10": 0.0, "rev-vdW-DF2": 0.0, "RPBE": 0.0}, "highest_filled_and_lowest_empty_level_from_the_upper_vacuum_eV": {"r²SCAN+rVV10": [-5.85, -5.03], "HSE06+rVV10": [-6.12, -4.89]}, "about": "This is the lowest form that was found from starts near the plain cut. One whose atoms have hopped to other sites could be lower.", "largest_move_as_the_opening_relaxed_A": 0.28}, "free_atom_moment_muB": {"r²SCAN+rVV10": 1.0, "HSE06+rVV10": 1.0, "rev-vdW-DF2": 1.0, "RPBE": 1.0}, "outcome": "In r²SCAN+rVV10 the opening holds the atom 1.9 eV more tightly than the perfect sheet does, so getting away costs more than passing.", "energies": {"barrier_from_above_eV": {"r²SCAN+rVV10": 1.61, "HSE06+rVV10": 1.75, "rev-vdW-DF2": 1.37, "RPBE": 1.32}, "binding_energy_eV": {"r²SCAN+rVV10": 2.94, "HSE06+rVV10": 3.13, "rev-vdW-DF2": 2.58, "RPBE": 2.08}, "top_over_the_free_atom_eV": {"r²SCAN+rVV10": -1.32, "HSE06+rVV10": -1.38, "rev-vdW-DF2": -1.21, "RPBE": -0.76}, "deepest_minimum_over_the_solid_metal_eV": {"r²SCAN+rVV10": 0.8}, "top_over_the_solid_metal_eV": {"r²SCAN+rVV10": 2.41}, "deepest_minimum_over_an_adatom_on_the_perfect_sheet_eV": {"r²SCAN+rVV10": -1.85, "HSE06+rVV10": -1.97, "rev-vdW-DF2": -1.53, "RPBE": -1.57}, "top_over_an_adatom_on_the_perfect_sheet_eV": {"r²SCAN+rVV10": -0.24, "HSE06+rVV10": -0.22, "rev-vdW-DF2": -0.17, "RPBE": -0.26}}, "agreement": {"barrier_from_above": "The 4 functionals span 0.43 eV (27% of r²SCAN+rVV10's value), and agree on the sign.", "binding_energy": "The 4 functionals span 1.05 eV (36% of r²SCAN+rVV10's value), and agree on the sign.", "top_over_the_free_atom": "The 4 functionals span 0.62 eV (47% of r²SCAN+rVV10's value), and agree on the sign."}, "rates": {"about": "log₁₀ of the passages a second of an atom at the upper landing, by Arrhenius's law with an assumed, and not calculated, attempt frequency of 10¹³ per second. It leaves out getting away on the far side, and the atom's leaving by easier ways.", "at_100_C": {"r²SCAN+rVV10": -8.7, "HSE06+rVV10": -10.6, "rev-vdW-DF2": -5.5, "RPBE": -4.8, "spread_in_decades": 5.8}, "at_400_C": {"r²SCAN+rVV10": 0.9, "HSE06+rVV10": -0.1, "rev-vdW-DF2": 2.7, "RPBE": 3.1, "spread_in_decades": 3.2}}, "landing_from_above": {"height_A": 2.03, "nearest_neighbours_A": {"W": [2.6, 2.68]}, "guest_hirshfeld_moment_muB": 0.64, "guest_bader_charge_e": 1.11, "largest_move_of_a_sheet_atom_A": 0.37, "cell_moment_muB": {"r²SCAN+rVV10": 1.0, "HSE06+rVV10": 1.0, "rev-vdW-DF2": 1.0, "RPBE": 1.0}, "highest_filled_and_lowest_empty_level_from_the_upper_vacuum_eV": {"r²SCAN+rVV10": [-5.65, -4.9], "HSE06+rVV10": [-5.89, -4.78]}}, "top_of_the_path": {"height_A": 3.39, "nearest_neighbours_A": {"S": [2.47, 2.57]}, "guest_hirshfeld_moment_muB": 0.02, "guest_bader_charge_e": 0.96, "sheet_bonds_opened": ["S–W from 2.51 to 3.80 Å"], "sheet_bonds_made": ["S–W from 3.65 to 2.42 Å"], "largest_move_of_a_sheet_atom_A": 1.36, "cell_moment_muB": {"r²SCAN+rVV10": 1.0, "HSE06+rVV10": 1.0, "rev-vdW-DF2": 1.0, "RPBE": 1.0}, "highest_filled_and_lowest_empty_level_from_the_upper_vacuum_eV": {"r²SCAN+rVV10": [-5.53, -5.16], "HSE06+rVV10": [-5.81, -5.06]}, "energy_of_bending_the_sheet_alone_eV": 1.04}, "path": {"about": "From above to below, in r²SCAN+rVV10, without the finer mesh. Energies count from the landing from above, and the images' include the smearing's entropy.", "steps": [{"minimum_eV": 0.0, "height_A": 2.03, "nearest_neighbours_A": {"W": [2.6, 2.68]}}, {"hop": "a copy of another by symmetry", "top_eV": 1.61, "images_height_A": [2.03, 2.05, 2.04, 2.41, 3.17, 3.39, 2.64, 1.76, 1.62], "images_eV": [0.0, 0.77, 0.6, 0.84, 1.3, 1.61, 1.28, 0.84, 0.5], "images_cell_moment_muB": [1.0, 1.0, 1.0, 1.0, 1.0, 1.0, 1.0, 1.0, 1.0], "its_dips_relaxed": [{"minimum_eV": 0.59, "height_A": 2.01, "nearest_neighbours_A": {"S": [2.38], "W": [2.66, 2.81, 2.9]}}]}, {"minimum_eV": 0.5, "height_A": 1.62, "nearest_neighbours_A": {"S": [2.27, 2.4], "W": [2.5, 2.71]}}, {"hop": "climbed", "top_eV": 1.56, "images_height_A": [1.62, 1.19, 0.69, 0.0, -0.69, -1.19, -1.62], "images_eV": [0.5, 0.68, 1.15, 1.56, 1.16, 0.68, 0.5], "images_cell_moment_muB": [1.0, 1.0, 1.0, 1.0, 1.0, 1.0, 1.0]}, {"minimum_eV": 0.5, "height_A": -1.62, "nearest_neighbours_A": {"S": [2.27, 2.4], "W": [2.5, 2.71]}}, {"hop": "climbed", "top_eV": 1.61, "images_height_A": [-1.62, -1.76, -2.64, -3.39, -3.17, -2.41, -2.04, -2.05, -2.03], "images_eV": [0.5, 0.84, 1.28, 1.61, 1.3, 0.84, 0.6, 0.77, 0.0], "images_cell_moment_muB": [1.0, 1.0, 1.0, 1.0, 1.0, 1.0, 1.0, 1.0, 1.0], "its_dips_relaxed": [{"minimum_eV": 0.59, "height_A": -2.01, "nearest_neighbours_A": {"S": [2.38], "W": [2.66, 2.81, 2.9]}}]}, {"minimum_eV": 0.0, "height_A": -2.03, "nearest_neighbours_A": {"W": [2.6, 2.68]}}], "crosses_this_far_from_the_axis_A": 2.8, "higher_paths_tops_eV": [1.67, 1.77]}, "structures": {"about": "Cartesian positions in Å, from r²SCAN+rVV10, of the guest and of 24 of the sheet's atoms about its way.", "cell": [[14.265, 8.236, 0.0], [-14.265, 8.236, 0.0], [0.0, 0.0, 17.0]], "empty": ["W 2.15 -0.56 0.00", "S 3.81 -1.35 1.55", "S 3.81 -1.35 -1.55", "S -3.83 1.38 1.56", "S -3.83 1.38 -1.56", "W -0.69 -0.40 0.00", "W -2.21 2.18 0.00", "S -2.34 4.01 1.55", "S -2.34 4.01 -1.55", "W 0.59 2.14 0.00", "S 2.17 1.25 1.56", "S 2.17 1.25 -1.56", "W -0.79 4.97 0.00", "S 0.74 3.97 1.55", "S 0.74 3.97 -1.55", "W 3.87 2.24 0.00", "S 5.49 1.37 -1.55", "W 2.35 4.97 0.00", "S 3.93 4.07 1.55", "S 3.93 4.07 -1.55", "W 0.79 -3.00 0.00", "W -3.83 -0.41 0.00", "S -2.14 -1.23 1.59", "S -2.14 -1.23 -1.59"], "landing_from_above": ["Al -0.38 0.75 2.03", "W 2.15 -0.53 0.07", "S 3.83 -1.36 1.60", "S 3.80 -1.33 -1.51", "S -3.79 1.37 1.54", "S -3.79 1.40 -1.55", "W -0.52 -0.70 -0.12", "W -2.16 2.29 0.02", "S -2.34 4.07 1.58", "S -2.34 4.06 -1.55", "W 0.58 2.28 0.04", "S 2.20 1.31 1.64", "S 2.13 1.25 -1.50", "W -0.79 5.02 0.01", "S 0.76 4.09 1.58", "S 0.74 4.04 -1.55", "W 3.87 2.25 0.03", "S 5.47 1.36 -1.53", "W 2.36 5.01 0.00", "S 3.94 4.10 1.56", "S 3.93 4.07 -1.55", "W 0.76 -3.07 -0.03", "W -3.83 -0.44 -0.02", "S -2.15 -1.33 1.51", "S -2.23 -1.33 -1.62"], "top_of_the_path": ["Al 1.12 2.35 3.45", "W 2.22 -0.73 0.03", "S 3.86 -1.37 1.59", "S 3.84 -1.40 -1.59", "S -3.80 1.43 1.56", "S -3.81 1.40 -1.54", "W -0.40 -0.61 0.14", "W -2.22 2.38 0.00", "S -2.37 4.14 1.57", "S -2.37 4.13 -1.59", "W 0.35 2.31 0.04", "S 0.99 0.59 1.72", "S 2.07 1.22 -1.36", "W -0.82 5.07 -0.01", "S 0.72 4.07 1.58", "S 0.71 4.03 -1.57", "W 3.89 2.25 -0.09", "S 5.50 1.39 -1.60", "W 2.37 4.97 -0.02", "S 3.93 4.03 1.52", "S 3.95 4.08 -1.60", "W 0.84 -3.12 -0.01", "W -3.78 -0.40 0.04", "S -2.11 -1.29 1.64", "S -2.05 -1.18 -1.49"]}, "run_times": ["relaxation with r²SCAN+rVV10 in our DFT code (3 atoms): 5 s on 8 vCPUs (AMD EPYC).", "starting structures, relaxed by the learned potential PET-MAD-S 1.6 (77 atoms): 58 s on 4 vCPUs (AMD EPYC).", "r²SCAN+rVV10 relaxations in our DFT code, with searches for lower electronic states, 26 runs (77 to 78 atoms): 67 to 200 s each on 16 vCPUs (AMD EPYC, Intel Xeon).", "a search for resting places and paths, by the learned potential PET-MAD-S 1.6 (78 atoms): 1,608 s on 8 vCPUs (AMD EPYC).", "r²SCAN+rVV10 climbing elastic band in our DFT code, with a search for lower electronic states at its top, 5 runs (78 atoms): 502 to 1,217 s each on 16 vCPUs (AMD EPYC, Intel Xeon).", "single points in our DFT code, with searches for lower electronic states, by r²SCAN+rVV10, rev-vdW-DF2, RPBE, 5 runs (1 to 78 atoms): 78 to 408 s each on 16 vCPUs (AMD EPYC, Intel Xeon).", "HSE06+rVV10 single point in our DFT code, started from r²SCAN+rVV10's, with searches for lower electronic states, 4 runs (1 to 78 atoms): 27 to 47 s each on one H200.", "single points in our DFT code, with searches for lower electronic states, by r²SCAN+rVV10 (77 atoms): 174 s on 16 vCPUs (AMD EPYC).", "r²SCAN+rVV10 relaxation of the solid metal in our DFT code (1 atoms): 9 s on 8 vCPUs (AMD EPYC)."]}